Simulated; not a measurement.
{"formula": "PtAlO4", "space_group": "I4_1md", "property": "electronic permittivity and Born charges", "method": {"name": "HSE06 perturbation theory, with the ions held, on the structure from r²SCAN, in its magnetic order", "program": "dft", "known_error": "In our tests of HSE06 on 15 magnetic insulators, beside four in which it gave no value or didn't finish, the electronic permittivity was typically 6% from the measured one, and no crystal's mean error was much over 10%, except in two compounds of Eu, whose values were 20 and 51% too high, but no tested crystal had a moment on a 4d or 5d metal."}, "notes": ["HSE06, or a U, can also open a gap in a crystal that is really a metal, and an insulator's response then doesn't apply to it.", "The indices and the reflectance, at normal incidence, hold well below the gap and above the vibrations, and the polarisability is by Clausius and Mossotti's relation. A single permittivity is a mean over directions, and the single index and the reflectance follow from the mean electronic permittivity. The principal indices are listed lowest first, and the birefringence is their spread.", "Tensors have x along a and y in the plane of a and b, and a Born tensor is that of the atom at its site's listed position, with a row for each direction of the field. An element's sites are numbered in the structure's order.", "The structure's stability wasn't tested in HSE06.", "The remaining notes are on the crystal's structure and ground state.", "Without a U, r²SCAN can turn an insulating oxide or halide with moments into a metal.", "r²SCAN can give a metal moments that are too large, or that the real one lacks, and can choose the wrong order."], "caution": "Some of these results are doubtful; see the notes after them.", "structure": {"cell": {"a": 6.286, "c": 5.988}, "sites": [["Pt", "4a", 0, 0, 0], ["Al", "4a", 0, 0, 0.4851], ["O", "8b", 0, 0.3013, 0.5044], ["O", "8b", 0, 0.3084, 0.9866]], "relaxed_in": "r²SCAN", "starting_structure": "a calculated one from the Open Quantum Materials Database"}, "values": {"electronic_permittivity": 16.3, "refractive_index": 4.04, "principal_refractive_indices": [3.312, 4.361, 4.361], "birefringence": 1.049, "reflectance_below_the_gap": 0.364, "electronic_polarisability_Å3_per_formula_unit": 11.8, "electronic_permittivity_tensor": [[19.0, 0, 0], [0, 19.0, 0], [0, 0, 11.0]], "born_charges_e": [{"site": "Pt", "mean": 4.38, "tensor": [[2.79, 0, 0], [0, 7.7, 0], [0, 0, 2.67]]}, {"site": "Al", "mean": 4.13, "tensor": [[4.54, 0, 0], [0, 3.14, 0], [0, 0, 4.71]]}, {"site": "O1", "mean": -1.99, "tensor": [[-1.41, 0, 0], [0, -2.51, 0.86], [0, 0.7, -2.05]]}, {"site": "O2", "mean": -2.27, "tensor": [[-0.97, 0, 0], [0, -4.19, 0.12], [0, 0.26, -1.63]]}]}, "ground_state": {"method": "r²SCAN", "program": "dft", "energy_above_hull_meV_per_atom": 13, "magnetic_order": "ferromagnetic"}, "notes_on_the_results": {"notes": ["The crystal has no gap in r²SCAN, and a separate run found one of 0.27 eV in HSE06. That gap is without spin–orbit coupling, which could narrow or close it.", "Where the gap without exact exchange is narrow or closed, as it is here, HSE06's electronic permittivity can be far off."]}, "run_times": {"this_property": ["HSE06 single point (12 atoms, 4×4×4 k-mesh, spin-polarised): 28 s on 16 vCPUs (AMD EPYC).", "HSE06 DFPT permittivity and Born charges with their ground state (12 atoms, 4×4×4 k-mesh, 10×10×10 non-uniform k-mesh for the field's response in a reduced basis, 3×3×3 k-mesh for the exact exchange in that response, spin-polarised): 20 min on 16 vCPUs (AMD EPYC).", "Together these used 5.4 vCPU-hours."]}}